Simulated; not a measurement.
{"formula": "Cs2Pt3NpS6", "space_group": "Fmmm", "property": "relaxed structure and formation energy", "method": {"name": "r²SCAN+rVV10", "program": "dft", "known_error": "On compounds of Pa to Cm in our tests, with or without rVV10, it missed over 50 measured formation enthalpies by 0.07 to 0.08 eV per atom and 147 volumes by 2.2% on average."}, "notes": ["A learned potential took the relaxation's first steps, and DFT finished it. No distortion of lower symmetry was looked for, except any that an order of spins or orbitals brings, so the crystal may be unstable against one.", "The values with spin–orbit coupling rest on a further run, with no atom moved and the spins started along c. All the others leave it out. With Pa to Cm we haven't tested the coupling's effect on the formation energy against measurement, and it can differ much between functionals and between programs.", "The hull is built from a list of measured and predicted phases of these elements, in the same method. Most of those were relaxed by a learned potential and then loosely by DFT, which in a few left the potential's cell as it was.", "In our tests the cohesive energies of 22 transition metals missed by 0.4 eV per atom on average, and a compound carries its elements' errors in proportion.", "In our tests the cohesive energies of Th to Cm missed by up to 1 eV per atom.", "A label such as Cs1 counts that element's sites, in the structure's order.", "The formation energy is relative to bcc Cs, fcc Pt, α-Np and orthorhombic S₈.", "Our list of phases has no other structure of this formula, so none was compared.", "A partly filled 5f shell has several states in r²SCAN, and a calculation can end in one that is up to 0.1 eV per atom above the lowest, with another gap and another ranking of the magnetic orders.", "The moments on neptunium are the spins alone, without the orbital moment, which opposes the spin and is usually as large or larger. The real moments on neptunium, and their order, may be quite different, or they may vanish.", "Neptunium has no stable isotope, so this crystal is radioactive.", "With spin–orbit coupling a gap in r²SCAN+rVV10 is usually too narrow, so it needn't be nearer the real one than the gap without.", "r²SCAN+rVV10 can choose the wrong magnetic order, or give one to a crystal that really has none."], "values": {"formation_energy_eV_per_atom": -1.175, "energy_above_hull_meV_per_atom": 0, "cohesive_energy_eV_per_atom": 4.78, "band_gap_eV": 1.07, "gap_is_direct": false, "least_direct_gap_eV": 1.09, "density_g_per_cm3": 6.87, "volume_Å3_per_atom": 25.79, "magnetic_order": "antiferromagnetic", "kind_of_order_is_decided_in_this_method": true, "net_moment_μB_per_formula_unit": 0.0, "formation_energy_with_spin_orbit_eV_per_atom": -1.158, "band_gap_with_spin_orbit_eV": 0.97, "dimensions_of_bonding": 3, "is_polar": false, "nearest_neighbours_Å": {"Pt–S": 2.34, "Np–S": 2.72, "Cs–S": 3.36}, "neighbours": {"Cs1": "8 S (4 at 3.36 and 4 at 3.38 Å)", "Cs2": "10 S (2 at 3.62, 4 at 3.72 and 4 at 3.85 Å)", "Pt1": "4 S at 2.34 Å, 3 Pt (2 at 3.16 and 1 at 3.28 Å) and 2 Np at 3.33 Å [PtS₄ square, angles 86 to 93°]", "Pt2": "4 S (2 at 2.35 and 2 at 2.36 Å), 2 Pt at 3.16 and 3.21 Å and 2 Np at 3.27 and 3.31 Å [PtS₄ square, angles 85 to 94°]", "Np": "6 S (4 at 2.72 and 2 at 2.76 Å) and 6 Pt (2 at 3.27, 2 at 3.31 and 2 at 3.33 Å) [NpS₆ trigonal prism]", "S1 and S2": "2 Pt at 2.34 to 2.36 Å (84 to 86° apart), 1 Np at 2.72 to 2.76 Å and 3 Cs at 3.36 to 3.85 Å"}, "lowest_mixture_of_other_formulas": [{"formula": "Cs2Pt3S4", "space_group": "Fmmm", "share_of_atoms": 0.375, "formation_energy_eV_per_atom": -0.877, "structure_is_from": "the Materials Project"}, {"formula": "CsPt2S3", "space_group": "R-3m", "share_of_atoms": 0.375, "formation_energy_eV_per_atom": -0.82, "structure_is_by_analogy": true}, {"formula": "Np3S5", "space_group": "Pnma", "share_of_atoms": 0.167, "formation_energy_eV_per_atom": -2.07, "structure_is_from": "the Materials Project"}, {"formula": "CsNpS2", "space_group": "P6_3/mmc", "share_of_atoms": 0.083, "formation_energy_eV_per_atom": -1.926, "structure_is_from": "Alexandria"}], "energy_above_that_mixture_meV_per_atom": -33}, "structure": {"cell": {"a": 9.731, "b": 14.958, "c": 17.008}, "sites": [["Cs", "8f", 0.25, 0.25, 0.25], ["Cs", "8h", 0, 0.1975, 0], ["Pt", "8g", 0.3317, 0, 0], ["Pt", "16n", 0.1649, 0, 0.1594], ["Np", "8i", 0, 0, 0.3294], ["S", "16m", 0, 0.1068, 0.1974], ["S", "32p", 0.1894, 0.1068, 0.4]], "relaxed_in": "r²SCAN+rVV10", "before_relaxation": {"source": "a guess, made by putting other elements into another crystal's structure, and relaxing or resizing it with learned potentials", "space_group": "Fmmm", "cell": {"a": 9.87, "b": 15.546, "c": 17.184}, "sites": [["Cs", "8f", 0.25, 0.25, 0.25], ["Cs", "8h", 0, 0.1784, 0], ["Pt", "8g", 0.3253, 0, 0], ["Pt", "16n", 0.1632, 0, 0.1606], ["Np", "8i", 0, 0, 0.3332], ["S", "16m", 0, 0.1013, 0.2011], ["S", "32p", 0.1939, 0.1023, 0.3997]]}}, "notes_on_the_results": {"notes": ["Through its 4 S, each Pt shares edges with 2 Pt and 2 Np. Through its 6 S, Np shares edges with 6 Pt. That count leaves out Cs.", "The band gap is indirect, from a point near k = (0.38, 0, 1) to the zone-boundary point k = (0, 0, 1). At their nearest, the two edges' k-points lie 0.25 Å⁻¹ apart. The least direct gap lies at a point near k = (0.29, 0, 1). r²SCAN puts the filled 5f levels of neptunium too high and the empty ones too low, so the real gap may be much wider than r²SCAN's. Here k is in the reciprocal axes of the conventional cell."]}, "run_times": {"relaxation_and_ground_state": ["The learned potential PET-OMat, first guess at the structure, which DFT may not use (24 atoms): 9 s on 4 vCPUs (Intel Xeon).", "r²SCAN+rVV10 single point, 17 runs (spin-polarised): from 18 s (24 atoms, 3×3×3 k-mesh, light settings) to 2.8 min (24 atoms, 72 k-points) on 16 vCPUs, summing to 21 min.", "r²SCAN+rVV10 single point (24 atoms, 3×3×3 k-mesh, light settings): 73 s on 4 vCPUs (Intel Xeon).", "r²SCAN+rVV10 relaxation (24 atoms, 32 k-points, spin-polarised, 8 steps): 5.3 min on 16 vCPUs (Intel Xeon).", "r²SCAN+rVV10 single point with band energies, 4 runs (24 atoms, spin-polarised): from 94 s (16 k-points, bands at 10 k-points) to 6.2 min (72 k-points, bands at 51 k-points) on 16 vCPUs (Intel Xeon), summing to 16 min.", "r²SCAN+rVV10+SOC single point with band energies, 2 runs (24 atoms, 16 k-points): 8.1 min (bands at 10 k-points) and 55 min (with a search for the band edges over many further k-points) on 16 vCPUs (Intel Xeon).", "Together these used 28 vCPU-hours."]}}